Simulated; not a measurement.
{"formula": "SnP2S6", "space_group": "R3", "property": "an insulator's quasiparticle gap, as photoemission measures it", "method": {"name": "a repeat of G₀W₀, starting from the crystal as relaxed in r²SCAN+rVV10", "program": "VASP 6.6.1", "settings": {"start": "r²SCAN"}, "as_run": ["G₀W₀ was repeated only on a coarser k-mesh and with the smaller bases, with no estimate of the repeat's own error. The corrections for finer meshes and for the largest basis are our DFT code's in both results, and are unchecked."], "by_quantity": ["band gap, least direct gap: G₀W₀ from r²SCAN"], "the_first_calculation_in_general": "One step of many-body perturbation theory corrects a starting functional's band edges for screened exchange and correlation. Excitons, phonons and spin–orbit coupling, which usually lower absorption edges, are left out. Started from r²SCAN it averaged 0.1 eV above 24 simple solids' measured gaps, and started from HSE06 0.3, scattering by 0.2. From r²SCAN, shallow filled d levels left gaps too narrow, by 1.4 eV in CuCl and 0.5 in ZnO, probably partly because our basis is incomplete. Our DFT code calculates the quasiparticle levels. Our own scripts extrapolate them in plane waves and k-points, interpolate the corrections onto the crystal's denser bands, and for heavy atoms may estimate spin–orbit coupling from its effect in r²SCAN."}, "caution": "Some of these results are doubtful; see the notes after them.", "structure": {"cell": {"a": 6.017, "c": 19.484}, "sites": [["Sn", "3a", 0, 0, 0], ["P", "3a", 0, 0, 0.2757], ["P", "3a", 0, 0, 0.3896], ["S", "9b", 0.0122, 0.3393, 0.0845], ["S", "9b", 0.0132, 0.676, 0.9148]], "relaxed_in": "r²SCAN+rVV10", "starting_structure": "a calculated one from the Materials Project"}, "values": {"band_gap_by_G₀W₀_from_r²SCAN_in_eV": 2.46, "least_direct_gap_by_G₀W₀_from_r²SCAN_in_eV": 2.7, "excess_of_the_least_direct_gap_over_the_band_gap_by_G₀W₀_from_r²SCAN_in_eV": 0.24}, "notes_on_the_results": {"notes": ["VASP repeated G₀W₀ from r²SCAN on the ground state's structure, with its own PAW files, on 16 k-points. A band edge lies off that mesh, so the two codes are taken to differ there as they do on it. VASP also repeated the runs that extrapolate the basis, up to a cutoff of 165 eV in the screening, on a coarse mesh. The corrections for finer meshes and higher cutoffs are our DFT code's.", "Band gap by G₀W₀: 2.46 eV with VASP's runs in place of those of our DFT code, against 2.44 from our DFT code alone. The least direct gap is 2.70 eV, against 2.67.", "G₀W₀ was repeated only on a coarser k-mesh and with the smaller bases, with no estimate of the repeat's own error. The corrections for finer meshes and for the largest basis are our DFT code's in both results, and are unchecked."]}, "run_times": {"this_calculation": ["VASP, G₀W₀@r²SCAN quasiparticle energies with their ground state, 4 runs (9 atoms): from 2.5 min (4 k-points, 496 bands, 100 eV screening cutoff) to 6.4 min (16 k-points, 496 bands, 100 eV screening cutoff) on 16 vCPUs (AMD EPYC), summing to 15 min."]}}